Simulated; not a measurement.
{"step": "Pt(cyclo[CH2CH2CHCHCH2CHCHCH])* → Pt* + cyclo[CH2CH2CHCHCH2CHCHCH]*", "face": "PtSi(011)", "about": "Part of a network of reactions for the thermal atomic layer deposition of PtSi on itself. The slab was cut from the crystal at rev-vdW-DF2's lattice (a = 5.657, b = 3.626, c = 5.967 Å), and is 8.2 Å thick, with its lowest 50% of atoms held and Si outermost. In rev-vdW-DF2 it had the lowest surface energy of 37 endings of 9 low-index faces that aren't polar, each in its smallest cell, at chemical potentials midway between those of the film's equilibria with its two neighbouring solids. In rev-vdW-DF2's tests of this slab with Cl, CO and an adatom, a finer k-mesh than the energies' moved an energy of adsorption by up to 0.02 eV (1.4%), and more held layers by 0.11 eV (9.7%), where the percentages are of those energies' mean size.", "method": "Plane-wave PAW DFT in our DFT code. rev-vdW-DF2 made the structures and vibrations, from starts that learned potentials proposed, and r²SCAN+rVV10, optB88-vdW and RPBE are single points on those structures. optB88-vdW is close kin to rev-vdW-DF2, so their agreement shows little, and RPBE has no dispersion, so it binds large fragments too weakly. A star marks what is adsorbed. Each fragment is alone in its cell on a clean face, where a film that grows is crowded and rough. Energies are electronic, with no zero-point energy unless they say so. The slab is Pt48Si48, with its lowest 48 atoms held, in a cell of 1.58 nm² by 25 Å, with a dipole correction. Its k-mesh is 2×2 shifted for structures and 2×2 shifted for energies, which are extrapolated from a Gaussian smearing of 0.2 eV. Each energy had a search for lower electronic states. rev-vdW-DF2's also tested for a magnet, and the other methods have spin only where it found one. Wavenumbers are with the slab held still, so by the reduced mass the stretch of a bond to one of its atoms is too low, by up to about half where that atom is much the lighter. Reactants and products are each at their lowest found, and apart, from runs that aren't among those timed here. Atoms count as bonded within 1.22 times the sum of their covalent radii plus 0.1 Å, and hollows of different stacking aren't told apart.", "search": "The learned potential PET-MAD began 32 scans, and refined the lowest, which it also tried at 24 other places. Another learned potential climbed from 32 copies of the lowest tops. DFT tried 2 of the lowest paths, and a lower one may exist. Moves between sites and conformers are taken to be faster than the step. One calculator jumped between all these structures, which is the likely cause of any warning on its trajectory's energy.", "known_errors": ["Against 15 barriers of small molecules on Ru, Rh, Ir and NiAl, derived from measurements (three are those of functionals that match molecular beams, one of them RPBE), the mean absolute error was 0.41 eV (46% of the mean size) in rev-vdW-DF2, 0.50 (55%) in r²SCAN+rVV10, 0.35 (39%) in optB88-vdW and 0.16 (18%) in RPBE. On average rev-vdW-DF2 put the 7 from the gas 0.56 eV (77%) too low, the 5 splittings on the surface 0.29 eV (31%) too low and the 3 recombinations 0.28 eV (22%) too high. In rev-vdW-DF2, 29 differences between them of over 0.2 eV (0.87 on average) were 58% off, and 86% had the right sign. So rev-vdW-DF2 missed our pass mark (0.2 eV and 25%, with differences under 50% off and 85% right in sign). RPBE met it. Trends between faces are barely tested. No measured case had a halogen, a precursor or a large ligand, or was on Mo or a silicide.", "In all 26 whole reactions that were checked against tabulated enthalpies (of metal halides, carbonyls and RuO₄), all four methods put the way from the gaseous precursor to the film too far uphill, by a mean 1.6 to 1.9 eV a molecule (47% to 57% of the mean size). Their spread doesn't show this error, and how it's shared among the steps is unknown.", "A random 162 steps were searched again on PET-MAD alone, about three times as hard and from another seed. In rev-vdW-DF2 its top was over 0.1 eV lower (about 14% of a typical barrier) in 24, and that much higher in 11. Only 10 of the lower ones were converged saddles that lead to the products, and those were at most 0.5 eV lower.", "As a test of the program alone, VASP made r²SCAN+rVV10 single points on the same structures for 1099 steps of smaller fragments without spin. Its barriers differed from our DFT code's by a mean 0.004 eV (0.6% of their mean size), and by at most 0.03."], "outcome": "On the lowest proposed path DFT found no saddle, and its products relaxed straight back to the reactants. The path may rise further, so the barrier is a lower bound for it. The top is no stationary point: DFT relaxed it with its reacting coordinates held where PET-MAD's path was highest, and with springs on any other bond within the adsorbate that was about to part.", "top_above_the_reactants_eV": {"rev-vdW-DF2": 1.35, "r²SCAN+rVV10": 1.38, "optB88-vdW": 1.27, "RPBE": 1.11, "range": "0.27 eV, 21% of their mean size (0.11 eV without RPBE)"}, "reaction_energy_eV": {"rev-vdW-DF2": 0.73, "r²SCAN+rVV10": 0.76, "optB88-vdW": 0.65, "RPBE": 0.81, "range": "0.16 eV, 22% of their mean size (0.11 eV without RPBE)", "signs": "agree"}, "rates": {"about": "By transition-state theory, at kT/h over the highest in free energy of the top and the two sides, with no tunnelling, diffusion or count of equivalent paths. Where two fragments meet, a constant is per site, and is to be multiplied by both coverages. The adsorbate's atoms vibrate harmonically on a rigid slab, with imaginary modes and those under 50 cm⁻¹ raised to that, which understates the entropy of what is loosely bound.", "°C": [200, 300, 400], "forward": {"rev-vdW-DF2_zero_point_change_to_the_top_eV": -0.14, "rev-vdW-DF2_prefactor_over_the_top_at_300_°C_per_s": "3.3e+13", "log10_rate_constant_per_s": {"rev-vdW-DF2": [0.6, 2.9, 4.6], "r²SCAN+rVV10": [0.2, 2.6, 4.3], "optB88-vdW": [1.4, 3.6, 5.1], "RPBE": [3.1, 5.0, 6.3], "range": [2.9, 2.4, 2.0], "range_without_RPBE": [1.2, 1.0, 0.8]}}, "backward": {"rev-vdW-DF2_zero_point_change_to_the_top_eV": -0.15, "rev-vdW-DF2_prefactor_over_the_top_at_300_°C_per_s": "2.7e+13", "log10_rate_constant_per_s": {"rev-vdW-DF2": [8.4, 9.3, 10.0], "r²SCAN+rVV10": [8.4, 9.3, 10.0], "optB88-vdW": [8.3, 9.3, 10.0], "RPBE": [11.8, 12.1, 12.4], "range": [3.5, 2.8, 2.4], "range_without_RPBE": [0.1, 0.0, 0.0]}}}, "in_rev-vdW-DF2": {"apart": {"Pt(cyclo[CH2CH2CHCHCH2CHCHCH])*": "Pt to 2 Pt and 2 Si; C to 1 Si (×2)", "Pt*": "Pt to 4 Pt and 2 Si", "cyclo[CH2CH2CHCHCH2CHCHCH]*": "C to 1 Pt (×2); C to 1 Si (×3)"}, "along_the_path": {"before": {"eV_against_the_top_on_the_structures_mesh": -0.14, "parting_Pt1–C19_Å": 2.22, "bonded": "Pt to 3 Pt and 2 Si; C to 1 Si (×2)"}, "top": {"eV_against_the_top_on_the_structures_mesh": 0.0, "parting_Pt1–C19_Å": 3.94, "bonded": "Pt to 4 Pt and 2 Si; C to 1 Si (×2)"}}, "at_the_top": {"bonds_to_the_slab_Å": {"Pt1–Si(s)": [2.26, 2.5], "Pt1–Pt(s)": [2.77, 2.83, 2.98, 3.08], "C4–Si(s)": [1.93], "C9–Si(s)": [2.04]}, "own_bonds_Å": {"C2–C4": 1.49, "C4–C6": 1.55, "C6–C9": 1.55, "C9–C11": 1.44, "C11–C13": 1.44, "Pt1–H14": 1.76, "C13–H14": 1.27, "C13–C16": 1.55, "C2–C19": 1.34, "C16–C19": 1.5}, "bader_charge_e": -1.55, "bader_charges_e": {"Pt1": -0.72, "C2": -0.04, "C4": -0.59, "C6": 0.04, "C9": -0.46, "C11": -0.04, "C13": -0.02, "C16": 0.06, "C19": -0.04}, "work_function_eV": {"clean": 5.07, "with_it": 4.22}, "d_band_centre_of_the_bonded_atoms_when_clean_eV": -3.4, "largest_move_of_a_slab_atom_Å": 0.3, "wavenumbers_cm-1": "24 58 82 93 105 130 158 184 194 249 286 306 320 372 430 545 568 594 671 706 726 768 784 819 828 903 933 964 998 1010 1027 1042 1065 1114 1181 1201 1221 1237 1246 1272 1286 1317 1331 1349 1389 1401 1419 1445 1574 1658 2853 2903 2919 2945 2962 2992 3005 3007 3039 3055", "structure_Å": "Pt1 0.00 0.00 0.58; C2 -0.54 -3.79 2.38; H3 -1.43 -4.29 1.97; C4 0.74 -4.36 1.86; H5 0.73 -5.44 2.14; C6 2.13 -3.86 2.33; H7 2.15 -3.94 3.43; H8 2.85 -4.61 1.97; C9 2.75 -2.49 1.98; H10 3.83 -2.54 2.22; C11 2.23 -1.23 2.45; H12 2.90 -0.38 2.32; C13 0.97 -0.90 3.05; H14 0.06 -0.72 2.18; H15 1.02 0.09 3.51; C16 0.22 -1.92 3.95; H17 0.97 -2.51 4.50; H18 -0.32 -1.33 4.71; C19 -0.78 -2.80 3.24; H20 -1.83 -2.57 3.44; Si(s) -0.06 -0.20 -1.91; Pt(s) 0.82 -2.39 -1.20; Pt(s) 0.20 2.17 -1.23; Pt(s) 2.33 0.07 -0.92; Pt(s) -2.08 -1.43 -1.00; Si(s) -2.00 0.98 0.17; Si(s) 0.64 -4.58 -0.06; Si(s) 2.98 -2.15 -0.02"}}, "doubts": ["Some of these results are doubtful; see the notes after them."], "notes_on_the_results": {"doubts": ["cyclo[CH2CH2CHCHCH2CHCHCH]* moves an atom of the slab by 1.34 Å, so it doesn't simply lie on the face as that was cut."]}, "run_times": ["a search for a fragment's poses with the learned potential PET-MAD (116 atoms): 1,153 s on 16 vCPUs (AMD EPYC).", "a search for a step's saddles with the learned potential PET-MAD (116 atoms): 2,084 s on 16 vCPUs (AMD EPYC).", "rev-vdW-DF2 search for a saddle and its ends in our DFT code, with the learned potential PET-MAD choosing the steps, 2 runs (116 atoms): 1,037 to 1,594 s each on 16 vCPUs (AMD EPYC, Intel Xeon).", "rev-vdW-DF2 relaxation of a slab in our DFT code (96 atoms): 43 s on 16 vCPUs (AMD EPYC).", "rev-vdW-DF2 single point on a slab in our DFT code, with a search for lower electronic states, 3 runs (96 to 116 atoms): 25 to 295 s each on 16 vCPUs (AMD EPYC).", "r²SCAN+rVV10 single point on a slab in our DFT code, with a search for lower electronic states, 2 runs (96 to 116 atoms): 137 to 488 s each on 16 vCPUs (AMD EPYC, Intel Xeon).", "optB88-vdW single point on a slab in our DFT code, with a search for lower electronic states, 2 runs (96 to 116 atoms): 42 to 125 s each on 16 vCPUs (AMD EPYC, Intel Xeon).", "RPBE single point on a slab in our DFT code, with a search for lower electronic states, 2 runs (96 to 116 atoms): 25 to 74 s each on 16 vCPUs (AMD EPYC, Intel Xeon).", "searches for saddles and their ends with a learned potential, and not DFT (116 atoms): 26 s on one shared H100.", "rev-vdW-DF2 force constants of an adsorbate by finite differences in our DFT code, 4 runs (116 atoms): 631 to 2,362 s each on 16 vCPUs (AMD EPYC, Intel Xeon)."]}